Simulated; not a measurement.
{"formula": "MnPaSbO6", "space_group": "P-31c", "property": "effective masses", "method": {"name": "r²SCAN+U without spin–orbit coupling or phonons, as the bare bands' conductivity masses, averaged over each edge's carriers at 300 K", "program": "The DFT code and BoltzTraP2 26.3.1"}, "notes": ["A carrier's mass is the harmonic mean over directions.", "The distance to the next band is the least at one k-point, among the states within 0.1 eV of the edge.", "The moments are held in their order, which a real crystal may have lost at 300 K. Another order, even of nearly the same energy, can halve or double a heavy mass.", "Values are capped at 50 mₑ. A heavier mass is only rough, and the interpolation's noise can make it far too light.", "These masses can depend strongly on the U, and with the same U two codes differed by a quarter in one of our tests. Real carriers in such a crystal may hop as small polarons, which are left out.", "In reality an actinide's 5f bands are much changed by spin–orbit coupling and by correlation, which are left out, so the figures for any edge that is made of them are only a rough guide.", "The remaining notes are on the crystal's structure and ground state.", "Few compounds of Pa have been made, so a missing competing phase is likelier than usual.", "In our tests on oxides of divalent Mn or Ni, the gap in r²SCAN with a U was mostly too narrow, by up to 1.8 eV.", "With spin–orbit coupling a gap in r²SCAN+U is usually too narrow, so it needn't be nearer the real one than the gap without.", "r²SCAN+U can choose the wrong magnetic order, or give one to a crystal that really has none."], "caution": "Some of these results are doubtful; see the notes after them.", "structure": {"cell": {"a": 5.521, "c": 9.043}, "sites": [["Mn", "2b", 0, 0, 0], ["Pa", "2c", "1/3", "2/3", 0.25], ["Sb", "2d", "2/3", "1/3", 0.25], ["O", "12i", 0.0271, 0.3612, 0.6319]], "relaxed_in": "r²SCAN+U (U = 1.7 eV on Mn)", "starting_structure": "a calculated one from the Alexandria database"}, "values": {"electron_mass_mₑ": 26, "electron_masses_by_direction_mₑ": {"in the ab plane": 18, "along c": "over 50"}, "electron_density_of_states_mass_mₑ": 20, "effective_density_of_conduction_states_at_300_K_per_cm3": 2.2e+21, "conduction_bottom_at": "Γ", "distance_to_the_next_conduction_band_of_its_spin_eV": 0.0, "hole_mass_mₑ": 4.6, "hole_masses_by_direction_mₑ": {"in the ab plane": 3.2, "along c": "over 50"}, "hole_density_of_states_mass_mₑ": 11, "effective_density_of_valence_states_at_300_K_per_cm3": 8.9e+20, "valence_top_at": "M", "distance_to_the_next_valence_band_of_its_spin_eV": 0.04}, "ground_state": {"method": "r²SCAN+U", "program": "dft", "energy_above_hull_meV_per_atom": 177, "magnetic_order": "antiferromagnetic"}, "notes_on_the_results": {"notes": ["Electrons, whose edge lies at Γ: 18.2 mₑ in the ab plane and 160 along c, with a harmonic mean of 25.8. Their density-of-states mass, with all bands and valleys, is 19.7 mₑ. At the edge's own wavevector, the next band of its spin lies 0.03 eV higher. Among the states within 0.1 eV of the edge, that vertical distance falls to zero.", "Holes, whose edge lies at M: 3.16 mₑ in the ab plane and 60 along c, with a harmonic mean of 4.62. Their density-of-states mass, with all bands and valleys, is 10.8 mₑ. At the edge's own wavevector, the next band of its spin lies 0.22 eV lower. Among the states within 0.1 eV of the edge, that vertical distance falls to about 0.04 eV."], "on_the_method": {"known_error": "We have no test on magnets or on bands as narrow as its electrons' and holes', whose masses depend strongly on the functional and the U, and whose real carriers often hop as small polarons."}}, "run_times": {"this_property": ["r²SCAN+U single point with band energies, 5 runs (18 atoms, 196 k-points, spin-polarised): from 13 s (bands at 56 k-points) to 2.1 min (bands at 320 k-points) on 16 vCPUs, summing to 4.9 min.", "BoltzTraP2, band interpolation and Boltzmann transport (18 atoms, 12 bands, 313 irreducible k-points): 8 s on 4 vCPUs (Intel Xeon).", "Together these used 79 vCPU-minutes."]}}